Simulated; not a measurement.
{"formula": "CuAuZn2", "space_group": "I4/mmm", "property": "orbital make-up of the electronic states", "method": {"name": "r²SCAN, with Löwdin's projections of the states", "program": "our DFT code", "known_error": "In our tests on 61 crystals, our DFT code and VASP agreed within 0.05 eV on a centre and 1 point on a share nine times in ten, but another choice of orbitals often changes a share by 10 to 60% of itself, and typically moves a centre by 0.1 eV, or by 0.3 for an early metal's d and 0.7 for a metal's p."}, "notes": ["Our DFT code projects the states on free atoms' orbitals, made orthogonal by Löwdin's method, and our own script averages over energy, so counts and shares are approximate.", "A shell's centre is the mean energy of the middle 80% of its filled states, over all its element's atoms, and its marks are the means around their 10% and 90% points. Its count includes its share of the bonds, so a formally empty shell has one too.", "In our tests against measurement (in arXiv:1505.05245 and arXiv:2007.11150), r²SCAN put the d states of Zn and Cd 1.6 to 3.2 eV too high.", "Energies are from the Fermi level, and states are counted down to −12 eV, or −17 for Zn 3d. A shell may have gaps between its marks, so its centre is a mean and needn't be a level. Weight in a distant band can pull a mark far out, and the centre too.", "Densities of states are of both spins, and are converged to about 5%, except beside narrow peaks and in dips. Those at the Fermi level are averaged over about 0.1 eV, so beside a steep edge they take in its tail.", "These states are calculated without spin–orbit coupling, which would split Au 5d."], "caution": "Some of these results are doubtful; see the notes after them.", "structure": {"cell": {"a": 3.94, "c": 7.268}, "sites": [["Cu", "2a", 0, 0, 0], ["Au", "2b", 0, 0, 0.5], ["Zn", "4d", 0, 0.5, 0.25]], "relaxed_in": "r²SCAN", "starting_structure": "a calculated one from the Alexandria database"}, "values": {"filled_shells": {"Cu 3d": {"electrons_per_atom": 9.8, "centre_eV": -3.13, "lower_mark_eV": -4.5, "upper_mark_eV": -2.5}, "Au 5d": {"electrons_per_atom": 9.8, "centre_eV": -5.5, "lower_mark_eV": -7.5, "upper_mark_eV": -3.7}, "Zn 3d": {"electrons_per_atom": 10.0, "centre_eV": -7.89, "lower_mark_eV": -8.4, "upper_mark_eV": -6.9}}, "states_at_the_fermi_level_per_eV_per_atom": 0.24, "mean_states_per_eV_per_atom_in_ranges_from_the_fermi_level": {"−1.5 to 0 eV": 0.3, "−0.3 to 0 eV": 0.26, "0 to 0.3 eV": 0.25, "0 to 1.5 eV": 0.2}, "shares_at_the_fermi_level_percent": {"Cu 3d": 8, "Au 5d": 6, "Zn 3d": 1, "the rest": 85}, "states_at_the_fermi_level_per_eV_per_atom_of_its_element": {"Cu 3d": 0.079, "Au 5d": 0.056, "Zn 3d": 0.005}}, "ground_state": {"method": "r²SCAN", "program": "our DFT code", "energy_above_hull_meV_per_atom": 6, "magnetic_order": "none"}, "notes_on_the_results": {"notes": ["Within 1.5 eV of the Fermi level the density of states, per eV and atom and averaged over about 0.1 eV, is highest (0.33) at −1.20 eV. Within 1.5 eV of the Fermi level it is lowest (0.15) at +1.40 eV.", "The rest of the states lies in shells that aren't named, such as most elements' outer s, or in no orbital, as between the atoms. At the Fermi level it is so large that the named shells are a poor description. Most metals' empty p shells aren't projected on, so their neighbours' counts and shares take in part of that weight.", "The remaining notes are on the crystal's structure and ground state.", "The crystal lies 6 meV per atom above another structure of this formula, one from Alexandria in space group I-4m2."]}, "run_times": {"this_property": ["Our DFT code, r²SCAN single point with density of states (4 atoms, 10×10×10 k-mesh, 19×19×19 k-mesh for the density of states): 25 s on 4 vCPUs (Intel Xeon)."]}}